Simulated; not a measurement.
{"molecule": "Co(C2H4)2", "what": "How bis(ethylene)cobalt ionises, takes up an electron and breaks into ions, in the gas", "formula": "C4H8Co", "ligands": {"C2H4": "ethylene"}, "about": "Each species is calculated as one molecule in vacuum, in its lowest form found. Molecules are chosen to fill series, and some have never been made.", "series": ["The ions of M(C2H4)2, in the gas", "The ions of CoL2 (L neutral), in the gas", "Ions by the loss of C2H4 from M(C2H4)2, in the gas", "Ions by the loss of L from CoL2 (L neutral), in the gas"], "method": {"program": "PySCF 2.15.1, with density fitting. Our own code converges most of its orbitals, by direct minimisation, moves the atoms, and does some of its sums in a faster order.", "structures": "Relaxed in ωB97X-D3(BJ) and def2-TZVP (def2-SVP on C and H past 12 atoms), with core potentials beyond Kr, and with diffuse s and p functions for an anion. Differences of its forces gave the harmonic vibrations. Hirshfeld's charges and spins rest on spherical, spin-restricted Hartree–Fock atoms in their ground configurations, with fractional fillings.", "search": "A neutral's shapes, conformers and spins were searched with the learned potential OrbMol-v2, and then with DFT. Each ion was relaxed in its likely spins, first in def2-SVP, from the neutral's structure, from forms that the potential proposed and, with up to 8 atoms, from stretched and bent ones. It's the lowest form that any start reached, even if its bonds changed. Other isomers weren't searched for, and may lie lower.", "energies": "Differences of single points on those structures, with all electrons and scalar relativity (X2C), in x2c-TZVPPall with diffuse s, p and d functions (on H, x2c-TZVPall with a diffuse s). Each electronic state is the lowest found in ωB97X-D3(BJ), and the other methods start from it. Open shells are unrestricted, and so is a singlet where that was found to lower it. The main method is ωB97M-V, whose VV10 term is added after convergence, and B2GP-PLYP is a double hybrid. Each species has the spin that is lowest in ωB97M-V, unless all three other functionals put another lower. PBE0, and r²SCAN more so, tend to spread a hole or an extra electron too widely, which makes such ions too stable. An anion counts only if it holds its electron, in ωB97M-V and at its own structure, since the energy of one that doesn't depends on the basis.", "CCSD(T)": "On BHandHLYP's determinant of the same state, in x2c-QZVPPall with diffuse s to f functions (on H, x2c-TZVPPall with diffuse s and p). The empty orbitals are cut to the natural ones with fillings over about 10⁻⁴, and MP2 adds the rest. The valence is correlated, with the outer core of groups 1 to 12 and the filled d shell of groups 13 and 14. It isn't extrapolated to a complete basis.", "shared_terms": "Every method's value includes the same spin–orbit shift, from two-component X2C with Boettger's screening, in a split-valence basis, with 30% exact and 70% non-collinear Slater exchange, whose spin part is scaled where a transition metal's spin would otherwise change. In tests that scaling itself lowered a state by up to 0.14 eV (2% of an ionisation energy), and which states had it isn't recorded. The shift can also miss much of a degenerate level's lowering, which matters most in small radicals of heavy metals. Adiabatic values and thresholds are for 0 K, with the same unscaled zero-point energies. Vertical ones have none. An affinity is positive where the anion lies below the neutral.", "neutrals_whose_search_was_refined_in_PBE0-D3(BJ)_in_dft": ["Co(C2H4)2", "C2H4"]}, "checks_against_measurements": ["On 24 measured vertical ionisation energies of transition metals' compounds (d⁰ and d¹⁰ halides and oxides, metallocenes and two carbonyls), ωB97M-V is off by a mean of 0.22 eV (2.3%), which passes the limit of 5% that was set beforehand, as do its trends. It had no case like this one, so this counts as unchecked.", "On 23 measured adiabatic ionisation energies of transition metals' compounds (small oxides, carbonyls, Cp compounds and three monofluorides), ωB97M-V is off by a mean of 0.22 eV (2.9%), which passes the limit of 5% that was set beforehand, as do its trends. It had no case like this one, so this counts as unchecked.", "On 36 measured adiabatic electron affinities of transition metals' compounds (mostly oxides and carbonyls, with only two halides), ωB97M-V is off by a mean of 0.20 eV (9.8%), which passes the limit of 12% that was set beforehand, as do its trends. It had no case like this one, so this counts as unchecked.", "On 14 measured vertical detachment energies (two thirds of them of metal halides' closed-shell anions), ωB97M-V is off by a mean of 0.13 eV (2.7%), but that is too few to judge. It gave no value for 1 more. Its mean signed error is -2.0%, and its largest is 0.22 eV. Its differences between related molecules are 17% off, and 5 of the 5 that are clearly not zero have the right sign. The other methods' mean errors are PBE0-D3(BJ) 11.1% on 14, r²SCAN-D4 15.0% on 14, B2GP-PLYP-D3(BJ) 5.4% on 14, CCSD(T) 1.2% on 14.", "On 16 measured thresholds of dissociative ionisation (of halomethanes, three hydrides and three carbonyls), ωB97M-V is off by a mean of 0.25 eV (2.1%), which passes the limit of 3% that was set beforehand, as do its trends. It had no case like this one, so this counts as unchecked.", "Vertical affinities and the other thresholds have no check of their own."], "check_of_the_search": "120 of these molecules, of up to 25 atoms, were drawn at random and calculated again from other starts, with twice the search. Of 63 main-group ones, 59 kept their ionisation energies and adiabatic affinity within 0.05 eV (about 0.5% of an ionisation energy), and in 1 a value changed by over 0.2 eV or only one search found the ion. Of 57 with a transition metal, 54 kept their ionisation energies and adiabatic affinity within 0.05 eV (about 0.5% of an ionisation energy), and in none a value changed by over 0.2 eV or only one search found the ion.", "check_in_a_second_code": "Psi4 1.11 repeated ωB97M-V's single points for 56 small molecules drawn at random, from its own first guess and with no search for the electronic state. Of 99 adiabatic ionisation energies and affinities, 88 agree within 0.02 eV (about 0.2% of an ionisation energy, or 1% of an affinity), and 9 differ by over 0.1 eV. In 8 of those Psi4's total energies are the higher, as they would be if it stopped in a higher state. The median difference is 0.3 meV. ", "doubts": ["Some of these results are doubtful; see the notes after them."], "ionisation": {"vertical_ionisation_energy": {"eV": {"ωB97M-V": 6.11, "PBE0-D3(BJ)": 6.1, "r²SCAN-D4": 6.35, "B2GP-PLYP-D3(BJ)": 5.23, "CCSD(T)": 6.33}, "agreement": "They agree on its sign, and span 1.12 eV (18% of ωB97M-V's).", "of_which_eV": {"spin–orbit": 0.0}}, "adiabatic_ionisation_energy": {"eV": {"ωB97M-V": 5.86, "PBE0-D3(BJ)": 5.93, "r²SCAN-D4": 6.3, "B2GP-PLYP-D3(BJ)": 5.06, "CCSD(T)": 6.2}, "agreement": "They agree on its sign, and span 1.24 eV (21% of ωB97M-V's).", "of_which_eV": {"zero-point": 0.03, "spin–orbit": 0.0}}, "the_ion's_relaxation_from_the_neutral's_structure_in_ωB97M-V_eV": -0.29, "the_orbital_that_is_emptied_in_ωB97M-V": {"percent_on": {"Co 3d": 80, "Co 4s": 15, "C 2p": 4}, "rms_radius_Å": 1.1, "without_that_electron_it_is_a": "triplet"}}, "attachment": {"adiabatic_electron_affinity": {"eV": {"ωB97M-V": 0.26, "PBE0-D3(BJ)": 0.38, "r²SCAN-D4": 0.36, "B2GP-PLYP-D3(BJ)": 0.74, "CCSD(T)": 0.33}, "agreement": "They agree on its sign, and span 0.48 eV (185% of ωB97M-V's).", "of_which_eV": {"zero-point": 0.09, "spin–orbit": 0.0}}, "anion's_vertical_detachment_energy": {"eV": {"ωB97M-V": 0.76, "PBE0-D3(BJ)": 0.77, "r²SCAN-D4": 0.84, "B2GP-PLYP-D3(BJ)": 0.9, "CCSD(T)": 0.88}, "agreement": "They agree on its sign, and span 0.14 eV (18% of ωB97M-V's).", "of_which_eV": {"spin–orbit": 0.0}}, "the_extra_electron's_orbital_in_the_relaxed_anion_in_ωB97M-V": {"percent_on": {"C 2p": 74, "Co 4s": 7, "Co 3d": 4, "beyond the free atoms' filled and partly filled shells": 9}, "rms_radius_Å": 2.2, "without_that_electron_it_is_a": "doublet"}, "notes": ["At the neutral's structure, Co(C2H4)2⁻ isn't bound in these calculations, so no vertical affinity is given."]}, "breaking": {"a_threshold_is": "The least energy that an electron has to bring, for two parts at rest in their lowest forms. An ion can appear later than that, since no barrier or rate of breaking is calculated, and attachment happens only at the molecule's resonances, which aren't calculated either. A negative threshold means that the step gives out energy. To break a bond into neutrals or an ion pair, an electron usually has to excite the molecule first, which can take several eV more than the energy given. Only the breaks that are listed were calculated, and another, such as one within a ligand or the loss of H2 or HX, may need less.", "breaks": [{"parts": [{"species": "Co(C2H4)", "name": "(ethylene)cobalt", "spins": {"Co(C2H4)": "doublet", "Co(C2H4)⁺": "triplet", "Co(C2H4)⁻": "triplet"}, "in_ωB97M-V_eV": {"adiabatic ionisation energy": 5.99, "adiabatic electron affinity": 0.38}}, {"species": "C2H4", "name": "ethylene", "spins": {"C2H4": "singlet", "C2H4⁺": "doublet"}, "in_ωB97M-V_eV": {"adiabatic ionisation energy": 10.23}, "notes": ["No form of C2H4⁻ was found that holds its electron and lies less than 1 eV above C2H4, in ωB97X-D3(BJ) and without zero-point energy."]}], "thresholds": [{"bond dissociation energy at 0 K": "Co(C2H4)2 → Co(C2H4) + C2H4", "eV": {"ωB97M-V": 1.65, "PBE0-D3(BJ)": 1.77, "r²SCAN-D4": 2.08, "B2GP-PLYP-D3(BJ)": 1.55, "CCSD(T)": 1.95}, "agreement": "They agree on its sign, and span 0.53 eV (32% of ωB97M-V's).", "of_which_eV": {"zero-point": -0.06, "spin–orbit": -0.03}}, {"dissociative ionisation": "e⁻ + Co(C2H4)2 → Co(C2H4)⁺ + C2H4 + 2 e⁻", "eV": {"ωB97M-V": 7.65, "PBE0-D3(BJ)": 7.86, "r²SCAN-D4": 8.48, "B2GP-PLYP-D3(BJ)": 6.95, "CCSD(T)": 8.16}, "agreement": "They agree on its sign, and span 1.53 eV (20% of ωB97M-V's).", "of_which_eV": {"zero-point": -0.03, "spin–orbit": 0.0}, "dissociation_energy_of_Co(C2H4)2⁺_into_these_in_ωB97M-V_eV": 1.79}, {"dissociative ionisation": "e⁻ + Co(C2H4)2 → Co(C2H4) + C2H4⁺ + 2 e⁻", "eV": {"ωB97M-V": 11.89, "PBE0-D3(BJ)": 11.98, "r²SCAN-D4": 12.25, "B2GP-PLYP-D3(BJ)": 11.82, "CCSD(T)": 12.42}, "agreement": "They agree on its sign, and span 0.60 eV (5% of ωB97M-V's).", "of_which_eV": {"zero-point": -0.12, "spin–orbit": -0.03}, "dissociation_energy_of_Co(C2H4)2⁺_into_these_in_ωB97M-V_eV": 6.03}, {"dissociative attachment": "e⁻ + Co(C2H4)2 → Co(C2H4)⁻ + C2H4", "eV": {"ωB97M-V": 1.27, "PBE0-D3(BJ)": 1.33, "r²SCAN-D4": 1.57, "B2GP-PLYP-D3(BJ)": 1.12, "CCSD(T)": 1.4}, "agreement": "They agree on its sign, and span 0.45 eV (35% of ωB97M-V's).", "of_which_eV": {"zero-point": -0.1, "spin–orbit": 0.0}, "dissociation_energy_of_Co(C2H4)2⁻_into_these_in_ωB97M-V_eV": 1.53}, {"ion pair": "e⁻ + Co(C2H4)2 → Co(C2H4)⁻ + C2H4⁺ + e⁻", "eV": {"ωB97M-V": 11.51, "PBE0-D3(BJ)": 11.54, "r²SCAN-D4": 11.74, "B2GP-PLYP-D3(BJ)": 11.4, "CCSD(T)": 11.87}, "agreement": "They agree on its sign, and span 0.47 eV (4% of ωB97M-V's).", "of_which_eV": {"zero-point": -0.16, "spin–orbit": 0.0}}]}], "notes": ["In ωB97M-V the lowest dissociative ionisation here is e⁻ + Co(C2H4)2 → Co(C2H4)⁺ + C2H4 + 2 e⁻, at 7.65 eV. It's the lowest in the other methods too."]}, "structures": [{"species": "Co(C2H4)2", "spin": "doublet", "⟨S²⟩_in_ωB97M-V": 0.93, "in_ωB97X-D3(BJ)": {"parts": [{"part": "Co", "count": 1, "Hirshfeld_charge_e": 0.12, "Hirshfeld_spin": 1.33}, {"part": "C2H4", "count": 2, "distances_Å": {"Co–C": [1.993, 1.993]}, "Hirshfeld_charge_e": -0.06, "Hirshfeld_spin": -0.17}], "angles_degrees": {"C2H4–Co–C2H4": [180]}, "zero_point_energy_eV": 2.881, "atoms_Å": "Co 0.000 0.000 0.000; C -0.838 -0.953 -1.536; C 0.506 -0.671 -1.807; H -1.639 -0.331 -1.952; H -1.150 -1.954 -1.213; H 1.277 -1.444 -1.700; H 0.788 0.178 -2.441; C 0.351 0.198 1.952; C -0.019 1.426 1.392; H -0.373 -0.408 2.511; H 1.404 -0.036 2.154; H 0.736 2.182 1.143; H -1.041 1.810 1.500"}}, {"species": "Co(C2H4)2⁺", "spin": "triplet", "⟨S²⟩_in_ωB97M-V": 2.02, "spins_relaxed": ["singlet", "triplet"], "starts_relaxed": {"by the learned potential": 28, "by DFT": 3}, "in_ωB97X-D3(BJ)": {"parts": [{"part": "Co", "count": 1, "Hirshfeld_charge_e": 0.42, "Hirshfeld_spin": 2.02}, {"part": "C2H4", "count": 2, "distances_Å": {"Co–C": [2.128, 2.129]}, "Hirshfeld_charge_e": 0.29, "Hirshfeld_spin": -0.01}], "angles_degrees": {"C2H4–Co–C2H4": [180]}, "zero_point_energy_eV": 2.915, "atoms_Å": "Co 0.000 0.000 0.000; C 0.453 -1.171 -1.719; C -0.752 -0.553 -1.913; H 0.510 -2.201 -1.343; H 1.383 -0.737 -2.109; H -0.823 0.394 -2.464; H -1.696 -1.070 -1.698; C -0.169 0.328 2.097; C 0.471 1.398 1.535; H -1.250 0.348 2.287; H 0.395 -0.497 2.551; H 1.567 1.462 1.522; H -0.078 2.307 1.258"}}, {"species": "Co(C2H4)2⁻", "spin": "triplet", "⟨S²⟩_in_ωB97M-V": 2.04, "spins_relaxed": ["singlet", "triplet"], "electronic_energies_of_other_low_spins_over_this_one_eV": {"singlet": {"ωB97M-V": 0.27, "PBE0-D3(BJ)": 0.32, "r²SCAN-D4": 0.2, "B2GP-PLYP-D3(BJ)": 0.01, "note": "This is a mixture of spins (⟨S²⟩ is 0.97 in ωB97M-V), so the pure singlet's gap may differ much. It's probably about twice as large."}}, "starts_relaxed": {"by the learned potential": 40, "by DFT": 4}, "in_ωB97X-D3(BJ)": {"parts": [{"part": "Co", "count": 1, "Hirshfeld_charge_e": 0.06, "Hirshfeld_spin": 1.89}, {"part": "C2H4", "count": 2, "distances_Å": {"Co–C": [1.968, 1.975]}, "Hirshfeld_charge_e": -0.53, "Hirshfeld_spin": 0.06}], "angles_degrees": {"C2H4–Co–C2H4": [151]}, "zero_point_energy_eV": 2.789, "atoms_Å": "Co 0.000 0.000 0.000; C -0.347 -0.673 -1.824; C 0.885 -1.239 -1.248; H -0.247 0.041 -2.658; H -1.209 -1.346 -1.967; H 0.892 -2.304 -0.963; H 1.856 -0.920 -1.660; C 1.108 0.055 1.626; C -0.069 0.932 1.739; H 1.141 -0.864 2.233; H 2.104 0.518 1.532; H 0.096 2.023 1.741; H -0.866 0.643 2.444"}}], "notes_on_the_results": {"doubts": ["ωB97M-V is 0.54 eV from CCSD(T) for e⁻ + Co(C2H4)2 → Co(C2H4) + C2H4⁺ + 2 e⁻ (and over 0.35 eV for 2 more thresholds), so the main value is unsure.", "CCSD(T) is unsure, since its triples move it by 0.64 eV for e⁻ + Co(C2H4)2 → Co(C2H4)⁺ + C2H4 + 2 e⁻.", "The double hybrid lies 0.87 eV outside the other functionals' range for the vertical ionisation energy (and over 0.6 eV for the adiabatic ionisation energy and 1 threshold). Either side may be wrong, as where one determinant describes a species badly.", "In ωB97M-V, Co(C2H4)2 is a mixture of spins (⟨S²⟩ is 0.93, against 0.75 for a pure doublet), and no energy is corrected for that.", "In the reference determinant of B2GP-PLYP-D3(BJ), Co(C2H4)2⁻ is a mixture of spins (⟨S²⟩ is 2.34, against 2.00 for a pure triplet), which makes B2GP-PLYP-D3(BJ) less sure.", "The methods disagree on the spin of Co(C2H4): the quartet is lower in PBE0-D3(BJ) and B2GP-PLYP-D3(BJ), by up to 0.09 eV. The relaxed Co(C2H4) is taken as the doublet in every method.", "In ωB97M-V, Co(C2H4) is a mixture of spins (⟨S²⟩ is 1.50, against 0.75 for a pure doublet), and no energy is corrected for that.", "The methods disagree on the spin of Co(C2H4)⁻: the singlet is lower in B2GP-PLYP-D3(BJ), by up to 0.16 eV. The relaxed Co(C2H4)⁻ is taken as the triplet in every method.", "In ωB97M-V, Co(C2H4)⁻ is a mixture of spins (⟨S²⟩ is 2.28, against 2.00 for a pure triplet), and no energy is corrected for that.", "In ωB97M-V, Co(C2H4)2 at the anion's structure is a mixture of spins (⟨S²⟩ is 1.30, against 0.75 for a pure doublet), and no energy is corrected for that."]}, "run_times": ["ωB97X-D3(BJ) relaxations of a neutral species, with its vibrations, and its single points in four functionals and with spin–orbit coupling, and its ions at that structure, its Hartree–Fock orbitals and its dipole in small fields, in PySCF, 3 runs (6 to 13 atoms): 58 to 1,282 s each on 4 vCPUs (AMD EPYC).", "CCSD(T) in a quadruple-zeta basis, in PySCF, 5 runs (13 atoms): 1,535 to 2,895 s each on 16 vCPUs (AMD EPYC).", "search over the ions' shapes, conformers and spins, with the learned potential OrbMol-v2, 3 runs (6 to 13 atoms): 25 to 85 s each on 4 vCPUs (AMD EPYC).", "ωB97X-D3(BJ) relaxations of a cation, with its vibrations, and its single points in four functionals and with spin–orbit coupling, in PySCF, 3 runs (6 to 13 atoms): 63 to 847 s each on 4 vCPUs (AMD EPYC).", "ωB97X-D3(BJ) relaxations of an anion, with its vibrations, and its single points in four functionals and with spin–orbit coupling, in PySCF, 2 runs (7 to 13 atoms): 643 to 1,464 s each on 4 vCPUs (AMD EPYC).", "search over shapes, conformers and spins, with the learned potential OrbMol-v2 (7 atoms): 54 s on 4 vCPUs (AMD EPYC).", "CCSD(T) in a quadruple-zeta basis, in PySCF, 6 runs (7 atoms): 219 to 455 s each on 8 vCPUs (AMD EPYC).", "CCSD(T) in a quadruple-zeta basis, in PySCF, 2 runs (6 atoms): 15 to 25 s each on 4 vCPUs (AMD EPYC).", "ωB97X-D3(BJ) relaxations of an anion, in PySCF (6 atoms): 246 s on 4 vCPUs (Intel Xeon)."]}